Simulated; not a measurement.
{"stack": "monoclinic HfO₂(001) between TiN(111) electrodes", "model": "The clean cell has 356 atoms and an area of 159 Å², with sides of 15.3 and 10.4 Å. It repeats the electrode and the oxide with no vacuum, so it's a shorted capacitor with two interfaces, whose outer planes of metal are 18.3 Å apart. The electrode is 7 atomic planes of rock-salt TiN(111), ending in Ti. It's strained by +2.5% and 0.0% in the plane, to fit the oxide, which has r²SCAN's lattice. The oxide has its exact formula, with no further oxygen for the electrode. From interface 1 to 2, its planes of 12 cations have 12, 24, 24, 24, 24, 24 and 12 O atoms before, between and after them. The learned potential PET-MAD annealed its faces from 2200 K, with springs that kept the electrode whole and the layers from mixing. r²SCAN took the lowest of 3 such stacks, tried 28 local disturbances on it (none of the last round lowered it by over 0.06 eV), and relaxed its atoms and period. It is one model, and a real interface has many structures.", "method": "Plane-wave PAW DFT, with waves that fade out about a cutoff of 510 eV and end at 561, a shifted 2×2×1 k-mesh and 0.2 eV of Gaussian smearing, extrapolated to none. The meta-GGA r²SCAN relaxed all the atoms. The screened hybrid HSE06, the meta-GGA LAK and the GGA PBEsol are single points on its structures. Each functional's last run had a search for lower electronic states, and a free spin unless a note says otherwise. A hybrid gives the oxide the widest gap of these, and is the least suited to the metal. The edges of monoclinic HfO₂ are its own crystal's, unstrained, over the whole zone and with r²SCAN's shift from spin–orbit coupling. The edges are lined up by the potential at the oxide's inner atoms, and followed along its slope to 2 Å from the metal's outer plane.", "known_errors": "Against 10 measured barriers for electrons, in stacks with stoichiometric interfaces, HSE06 was 1.34 eV off on average (42% of their size), mostly too low. That failed our check, as it did no better between like cases than predicting no change. Against 8 measured barriers for electrons, in stacks with oxidised interfaces, HSE06 was 0.80 eV off on average (25% of their size), mostly too low. That failed our check, as it did no better between like cases than predicting no change. A defect's shift of the barrier had the measured sign in 9 of 9 cases in HSE06, as a median over sites, though 7 of those medians were under 0.1 eV. No formation energy or size of a shift was checked.", "notes": ["In PBEsol the oxide's inner atoms hold a little charge at the Fermi level, in the tails of the electrode's states or in states of their own."], "barriers_from_the_fermi_level_eV": {"interface 1": {"electrons": {"HSE06": 0.73, "LAK": 0.58, "r²SCAN": 0.5, "PBEsol": 0.34}, "holes": {"HSE06": 4.95, "LAK": 4.22, "r²SCAN": 4.09, "PBEsol": 3.63}}, "interface 2": {"electrons": {"HSE06": 1.21, "LAK": 1.05, "r²SCAN": 0.93, "PBEsol": 0.72}, "holes": {"HSE06": 4.47, "LAK": 3.76, "r²SCAN": 3.65, "PBEsol": 3.26}}}, "rise_of_an_electron's_energy_towards_interface_2_eV_per_nm": {"HSE06": {"monoclinic HfO₂(001)": 0.33}, "LAK": {"monoclinic HfO₂(001)": 0.32}, "r²SCAN": {"monoclinic HfO₂(001)": 0.3}, "PBEsol": {"monoclinic HfO₂(001)": 0.26}}, "bader_electrons_gained_by_the_electrode_per_nm2_of_interface": {"HSE06": -5.07, "LAK": -5.18, "r²SCAN": -5.11, "PBEsol": -4.89}, "states_at_the_fermi_level_per_eV_and_oxide_atom_by_distance_from_interface_1": {"HSE06": {"2 Å": 0.103, "5 Å": 0.012, "7 Å": 0.0, "9 Å": 0.0, "11 Å": 0.0, "14 Å": 0.008, "16 Å": 0.088}, "LAK": {"2 Å": 0.139, "5 Å": 0.016, "7 Å": 0.0, "9 Å": 0.0, "11 Å": 0.0, "14 Å": 0.013, "16 Å": 0.129}, "r²SCAN": {"2 Å": 0.148, "5 Å": 0.018, "7 Å": 0.0, "9 Å": 0.0, "11 Å": 0.0, "14 Å": 0.016, "16 Å": 0.143}, "PBEsol": {"2 Å": 0.172, "5 Å": 0.024, "7 Å": 0.001, "9 Å": 0.0, "11 Å": 0.0, "14 Å": 0.021, "16 Å": 0.172}}, "atoms_with_over_0.2_muB": {"HSE06": {"Ti1": 0.43, "Ti2": -0.34, "Ti12": 0.3, "Ti13": -0.32, "Ti50": -0.21, "Ti130": 0.23, "Ti132": 0.32, "Ti138": -0.28}, "LAK": {"Ti1": 0.31, "Ti2": -0.26}, "r²SCAN": {"Ti1": 0.24}}, "bonds_from_the_electrode_to_the_oxide_in_r²SCAN": {"interface 1": {"Ti–Hf": {"per_nm2": 2.5, "mean_angstrom": 3.03}, "Ti–O": {"per_nm2": 20.1, "mean_angstrom": 2.19}}, "interface 2": {"Ti–Hf": {"per_nm2": 3.1, "mean_angstrom": 2.99}, "Ti–O": {"per_nm2": 17.6, "mean_angstrom": 2.16}}}, "structure_in_r²SCAN": {"lattice_angstrom": [[15.341, 0.0, 0.0], [0.0, 10.363, 0.0], [-0.648, 1.15, 25.457]], "atoms_angstrom": ["Ti 0.24 5.41 0.11", "Ti 1.73 7.94 0.13", "Ti 0.28 0.22 0.08", "Ti 1.74 2.72 0.11", "Ti 3.30 5.27 -0.12", "Ti 4.85 7.96 0.01", "Ti 3.33 0.05 -0.10", "Ti 4.87 2.70 0.06", "Ti 6.42 5.37 -0.00", "Ti 7.90 7.95 0.07", "Ti 6.44 0.17 0.08", "Ti 7.95 2.78 0.09", "Ti 9.41 5.33 0.11", "Ti 10.99 7.96 -0.05", "Ti 9.40 0.09 0.14", "Ti 11.03 2.75 -0.04", "Ti 12.56 5.35 -0.18", "Ti 14.07 7.98 -0.05", "Ti 12.57 0.16 -0.21", "Ti 14.10 2.77 -0.00", "N 0.22 8.81 1.15", "N 0.25 3.62 1.15", "N 1.83 6.18 1.12", "N 3.32 8.77 1.16", "N 1.85 1.00 1.14", "N 3.34 3.60 1.13", "N 4.85 6.19 1.12", "N 6.40 8.77 1.17", "N 4.85 1.01 1.15", "N 6.39 3.63 1.14", "N 7.92 6.21 1.18", "N 9.47 8.75 1.18", "N 7.93 1.03 1.22", "N 9.49 3.60 1.17", "N 11.02 6.20 1.10", "N 12.53 8.83 1.10", "N 11.03 1.02 1.13", "N 12.54 3.65 1.12", "N 14.03 6.24 1.13", "N 14.07 1.05 1.13", "Ti 0.25 7.08 2.37", "Ti 1.81 9.66 2.34", "Ti 0.27 1.88 2.38", "Ti 1.82 4.49 2.33", "Ti 3.33 7.03 2.31", "Ti 4.86 9.65 2.34", "Ti 3.33 1.84 2.33", "Ti 4.86 4.46 2.30", "Ti 6.41 7.04 2.36", "Ti 7.93 9.64 2.39", "Ti 6.42 1.89 2.38", "Ti 7.91 4.48 2.37", "Ti 9.47 7.08 2.35", "Ti 11.02 9.66 2.34", "Ti 9.45 1.91 2.37", "Ti 11.03 4.48 2.31", "Ti 12.54 7.05 2.27", "Ti 14.05 9.66 2.30", "Ti 12.55 1.88 2.29", "Ti 14.05 4.48 2.31", "N 0.26 5.33 3.58", "N 1.79 7.91 3.59", "N 0.25 0.14 3.58", "N 1.79 2.73 3.60", "N 3.33 5.33 3.58", "N 4.86 7.91 3.58", "N 3.32 0.14 3.59", "N 4.86 2.74 3.58", "N 6.39 5.33 3.59", "N 7.94 7.92 3.61", "N 6.39 0.15 3.60", "N 7.94 2.76 3.61", "N 9.48 5.34 3.60", "N 11.01 7.93 3.58", "N 9.48 0.16 3.61", "N 11.01 2.76 3.58", "N 12.53 5.36 3.56", "N 14.05 7.94 3.56", "N 12.53 0.17 3.56", "N 14.06 2.76 3.57", "Ti 0.26 8.80 4.80", "Ti 0.26 3.62 4.81", "Ti 1.78 6.18 4.84", "Ti 3.31 8.76 4.82", "Ti 1.78 0.99 4.85", "Ti 3.31 3.58 4.81", "Ti 4.84 6.17 4.81", "Ti 6.40 8.78 4.83", "Ti 4.85 0.99 4.82", "Ti 6.40 3.60 4.82", "Ti 7.93 6.22 4.83", "Ti 9.46 8.79 4.87", "Ti 7.93 1.03 4.83", "Ti 9.46 3.61 4.86", "Ti 11.00 6.23 4.84", "Ti 12.53 8.79 4.82", "Ti 11.00 1.05 4.85", "Ti 12.53 3.61 4.82", "Ti 14.07 6.22 4.80", "Ti 14.07 1.03 4.81", "N 0.26 7.03 6.02", "N 1.80 9.61 6.03", "N 0.26 1.85 6.02", "N 1.80 4.43 6.03", "N 3.33 7.03 6.02", "N 4.84 9.67 6.00", "N 3.33 1.85 6.02", "N 4.84 4.49 5.99", "N 6.39 7.04 6.01", "N 7.92 9.64 6.05", "N 6.39 1.86 6.01", "N 7.91 4.46 6.05", "N 9.49 7.07 6.02", "N 11.01 9.67 6.03", "N 9.48 1.89 6.02", "N 11.01 4.49 6.03", "N 12.50 7.11 6.04", "N 14.08 9.65 6.00", "N 12.50 1.93 6.04", "N 14.07 4.47 6.00", "Ti 0.25 5.25 7.15", "Ti 1.78 7.88 7.14", "Ti 0.25 0.06 7.16", "Ti 1.78 2.70 7.14", "Ti 3.34 5.30 7.17", "Ti 4.90 7.95 7.07", "Ti 3.34 0.11 7.18", "Ti 4.90 2.77 7.06", "Ti 6.40 5.29 7.12", "Ti 7.93 7.86 7.19", "Ti 6.40 0.11 7.12", "Ti 7.92 2.69 7.19", "Ti 9.45 5.37 7.13", "Ti 11.00 8.01 7.27", "Ti 9.45 0.19 7.13", "Ti 11.00 2.83 7.27", "Ti 12.61 5.36 7.07", "Ti 14.08 7.89 7.09", "Ti 12.61 0.18 7.07", "Ti 14.08 2.71 7.09", "O 13.95 11.42 8.43", "O 13.95 6.24 8.43", "O 7.92 11.24 8.55", "O 7.92 6.07 8.55", "O 3.35 8.61 8.39", "O 3.35 3.43 8.39", "O 15.77 13.89 8.55", "O 15.77 8.71 8.55", "O 11.20 13.23 9.29", "O 11.20 8.05 9.29", "O 6.26 13.90 8.46", "O 6.27 8.72 8.46", "Hf 15.01 12.43 9.87", "Hf 15.01 7.25 9.87", "Hf 9.52 12.24 9.68", "Hf 9.52 7.05 9.69", "Hf 4.23 12.13 9.64", "Hf 4.23 6.95 9.64", "Hf 17.50 14.88 9.81", "Hf 17.50 9.70 9.81", "Hf 12.24 14.83 9.87", "Hf 12.24 9.65 9.88", "Hf 7.28 14.88 9.94", "Hf 7.28 9.70 9.94", "O 15.91 10.76 10.46", "O 15.91 5.58 10.46", "O 10.64 10.73 10.41", "O 10.64 5.55 10.41", "O 5.60 10.85 10.32", "O 5.59 5.67 10.32", "O 13.78 13.76 10.83", "O 13.78 8.58 10.83", "O 8.74 13.70 10.94", "O 8.74 8.52 10.94", "O 3.54 13.68 10.97", "O 3.54 8.49 10.97", "O 13.49 11.19 11.20", "O 13.49 6.01 11.20", "O 8.29 11.13 11.24", "O 8.29 5.95 11.24", "O 3.16 11.07 11.18", "O 3.16 5.89 11.18", "O 16.33 13.56 11.39", "O 16.33 8.38 11.39", "O 11.48 14.01 11.86", "O 11.48 8.83 11.86", "O 6.31 13.91 11.59", "O 6.31 8.73 11.60", "Hf 14.91 9.95 12.13", "Hf 14.91 4.77 12.13", "Hf 9.84 9.99 12.22", "Hf 9.84 4.81 12.22", "Hf 4.72 9.96 12.13", "Hf 4.73 4.78 12.13", "Hf 12.68 12.58 12.56", "Hf 12.68 7.40 12.57", "Hf 7.56 12.59 12.57", "Hf 7.56 7.41 12.58", "Hf 2.43 12.57 12.54", "Hf 2.43 7.39 12.55", "O 16.22 11.26 13.00", "O 16.22 6.07 13.00", "O 11.03 11.44 12.96", "O 11.04 6.26 12.96", "O 5.95 11.36 12.94", "O 5.96 6.18 12.95", "O 14.26 13.64 13.49", "O 14.26 8.46 13.50", "O 9.14 13.67 13.57", "O 9.14 8.49 13.58", "O 4.02 13.68 13.52", "O 4.02 8.50 13.52", "O 13.81 10.99 13.81", "O 13.81 5.80 13.81", "O 8.68 11.03 13.82", "O 8.69 5.85 13.83", "O 3.58 11.04 13.78", "O 3.58 5.86 13.78", "O 16.95 13.39 14.28", "O 16.95 8.21 14.28", "O 11.96 13.24 14.49", "O 11.96 8.05 14.50", "O 6.75 13.36 14.35", "O 6.75 8.18 14.35", "Hf 15.35 12.11 14.76", "Hf 15.35 6.93 14.77", "Hf 10.25 12.13 14.80", "Hf 10.25 6.95 14.81", "Hf 5.13 12.13 14.76", "Hf 5.13 6.95 14.77", "Hf 13.14 14.72 15.22", "Hf 13.14 9.53 15.22", "Hf 8.01 14.73 15.21", "Hf 8.02 9.55 15.21", "Hf 2.89 14.74 15.17", "Hf 2.89 9.56 15.18", "O 16.61 10.75 15.58", "O 16.61 5.58 15.58", "O 11.44 10.64 15.52", "O 11.44 5.46 15.53", "O 6.37 10.74 15.57", "O 6.37 5.56 15.57", "O 14.71 13.61 16.15", "O 14.71 8.43 16.16", "O 9.58 13.62 16.18", "O 9.59 8.44 16.19", "O 4.45 13.62 16.14", "O 4.45 8.44 16.14", "O 14.24 11.09 16.43", "O 14.24 5.91 16.43", "O 9.11 11.09 16.42", "O 9.11 5.91 16.44", "O 4.00 11.08 16.40", "O 4.01 5.90 16.42", "O 17.44 13.98 16.99", "O 17.45 8.80 17.00", "O 12.41 14.07 17.13", "O 12.41 8.89 17.13", "O 7.20 13.96 17.00", "O 7.21 8.78 17.02", "Hf 15.80 9.99 17.41", "Hf 15.80 4.81 17.41", "Hf 10.68 9.97 17.40", "Hf 10.69 4.80 17.41", "Hf 5.56 9.97 17.39", "Hf 5.57 4.79 17.40", "Hf 13.59 12.57 17.84", "Hf 13.59 7.39 17.85", "Hf 8.45 12.57 17.82", "Hf 8.46 7.39 17.84", "Hf 3.33 12.57 17.80", "Hf 3.33 7.38 17.82", "O 17.02 11.41 18.17", "O 17.03 6.22 18.20", "O 11.86 11.48 18.10", "O 11.86 6.32 18.12", "O 6.82 11.35 18.22", "O 6.82 6.17 18.23", "O 15.15 13.70 18.77", "O 15.15 8.51 18.81", "O 10.01 13.67 18.78", "O 10.02 8.50 18.81", "O 4.89 13.68 18.76", "O 4.89 8.50 18.77", "O 14.68 11.02 19.06", "O 14.68 5.86 19.06", "O 9.53 11.01 19.01", "O 9.55 5.84 19.04", "O 4.44 11.04 19.02", "O 4.45 5.86 19.06", "O 12.88 13.18 19.76", "O 12.86 8.02 19.79", "O 7.63 13.34 19.60", "O 7.64 8.14 19.65", "O 2.54 13.31 19.63", "O 2.54 8.12 19.66", "Hf 16.23 12.14 20.05", "Hf 16.22 6.96 20.07", "Hf 11.15 12.08 19.99", "Hf 11.14 6.93 20.03", "Hf 6.02 12.12 20.02", "Hf 6.03 6.93 20.04", "Hf 14.02 14.74 20.44", "Hf 14.03 9.56 20.48", "Hf 8.91 14.71 20.44", "Hf 8.88 9.58 20.45", "Hf 3.73 14.74 20.43", "Hf 3.73 9.56 20.41", "O 17.45 10.73 20.78", "O 17.45 5.56 20.82", "O 12.32 10.61 20.71", "O 12.31 5.45 20.67", "O 7.25 10.76 20.96", "O 7.29 5.58 20.95", "O 15.55 13.59 21.42", "O 15.54 8.40 21.48", "O 10.55 13.65 21.32", "O 10.46 8.46 21.41", "O 5.30 13.59 21.37", "O 5.32 8.42 21.37", "O 15.08 11.04 21.69", "O 15.07 5.86 21.71", "O 9.95 11.06 21.55", "O 9.95 5.88 21.66", "O 4.87 11.06 21.64", "O 4.92 5.83 21.71", "O 13.27 14.20 22.37", "O 13.28 9.07 22.51", "O 8.10 13.82 22.16", "O 8.00 8.71 22.29", "O 2.93 14.02 22.23", "O 2.99 8.88 22.26", "Hf 16.66 9.94 22.74", "Hf 16.62 4.76 22.72", "Hf 11.46 9.93 22.70", "Hf 11.53 4.78 22.68", "Hf 6.32 9.86 22.65", "Hf 6.44 4.59 22.62", "Hf 14.05 12.40 22.86", "Hf 14.08 7.26 22.91", "Hf 9.68 12.66 22.94", "Hf 9.40 7.45 22.94", "Hf 4.03 12.51 22.94", "Hf 4.11 7.32 22.93", "O 12.11 11.84 23.10", "O 12.18 6.61 23.17", "O 7.25 10.79 24.23", "O 7.35 5.63 24.15", "O 4.52 10.80 24.24", "O 2.48 6.27 23.32", "O 15.22 13.43 24.19", "O 17.60 11.62 23.33", "O 8.72 13.32 24.54", "O 10.12 10.93 24.24", "O 5.66 13.49 24.07", "O 5.72 8.31 24.09"]}, "run_times": ["relaxation with r²SCAN (356 atoms): 173 s on 32 vCPUs (AMD EPYC).", "single point with r²SCAN (356 atoms): 2,931 s on 32 vCPUs (AMD EPYC).", "single point with HSE06 (356 atoms): 3,213 s on one H200.", "single point with LAK (356 atoms): 3,915 s on 32 vCPUs (AMD EPYC).", "single point with PBEsol (356 atoms): 675 s on 32 vCPUs (AMD EPYC)."]}